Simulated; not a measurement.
{"property": "core-level binding energies and their shifts (XPS)", "surface": "bare CoSi₂(111), ending in a Si–Co–Si trilayer", "species": "Si(OEt)4 (tetraethoxysilane), adsorbed whole. Its Si is bonded to 1 Co of the surface; 3 of its O are each bonded to 1 Si of the surface.", "structure_from": "r²SCAN+rVV10 in our DFT code relaxed it, after a search with a learned potential. It's the lowest structure found in which the adsorbate stays whole, and its reactions, which may lead lower, weren't searched for. In that functional it lies at -1.71 eV from the clean slab and the free adsorbate.", "series": ["Core levels after adsorption of the compounds SiX4 on bare CoSi₂(111), ending in a Si–Co–Si trilayer, changing the ligands", "Core levels after adsorption of Si(OEt)4 on bare silicides and aluminides, changing the compound"], "slab": "The slab was cut from the bulk crystal, with 3 Si–Co–Si trilayers. The lowest is held at the bulk's places. Here its cell has 55 Si, 27 Co, 8 C, 4 O and 20 H in all, on 1.10 nm², which makes 0.91 of the added species per nm².", "definition": "A binding energy is the energy that takes one electron out of that atom's core shell, with the other electrons relaxed and the nuclei held, as in the main line of an X-ray photoelectron spectrum (XPS). It counts from the Fermi level. For a shift from a gas, the clean face's work function is added. A shift is this line less the other, so that a positive one is a higher binding energy. Its initial-state part is the change in the depth of the shell's Kohn–Sham level without a hole, and its final-state part is the rest, which is negative where the hole is better screened. Satellites, multiplets and vibrations are left out.", "method": "Plane-wave PAW DFT in VASP 6.6.1, in r²SCAN, RPBE and PBEsol, all on that one structure, with a cutoff of 450 eV, real-space projectors, Gaussian smearing of 0.15 eV, a shifted 3×3 mesh, and the Coulomb kernel cut off across the vacuum. The PAW files are Si_GW, Co, C, O and H. Each energy is the difference of two self-consistent total energies, with and without the hole (ΔSCF). The hole is spherical and has no spin, and the rest of the core is frozen. The runs have no spin. The electron goes to the Fermi level. Our own classical correction, for a charge and its mirror image with the calculated dipole, takes out the repulsion of the hole's periodic images. Charges are Bader's, from critic2, and count the hole's own. They're only a rough guide to a shift, since a hole makes its atom's basin swell, and the border between two atoms of one element moves easily. So a species' gain of Bader electrons overstates what the hole draws from the slab, most of all where its atom is bonded to the surface. A bond here is a distance within about 0.4 Å of the sum of two covalent radii.", "scale": "The calculation gives only differences, so each functional is made to match one measured line of each element, which no shift depends on: Si 2p3/2 at 107.1 eV in SiH4 gas (our estimate from the 107.3 eV that Ozaki et al., 2016 give for Si 2p, which we take for the doublet's centre); O 1s at 539.9 eV in H2O gas (as given by Ozaki et al., 2016); C 1s at 290.84 eV in CH4 gas (as given by Wang and Chong, 2025); Co 2p3/2 at 778.06 eV from the Fermi level in CoTe₂ (as given by Shelke et al., 2025).", "known_errors": "Our lab check was on faces of metals, clean and with atoms or small molecules. r²SCAN missed 19 measured shifts of the substrate's own top atoms by 0.07 eV on average, or 20% of their mean size (RPBE by 0.06 eV and PBEsol by 0.06 eV), and by 0.1 at most, and had the right sign in 15 of the 15 of 0.2 eV or more. It missed 34 binding energies by 0.20 eV on average, or 0.05% (RPBE by 0.26 eV and PBEsol by 0.27 eV), and by 0.7 at most. In a change of those from one species or surface to another it missed by 0.29 eV, or 23% of the changes' mean size. That met our own marks. It had no case like this one, with such a species on this sort of substrate, so these values' errors may be larger. The scale of Co is set in a metallic crystal, and carries over to other materials less well. On such scales r²SCAN's binding energies of gases were off from measurements by -0.1 to +0.1 eV for Sn, -1.2 to -0.3 eV for Ti, -1.1 to -0.3 eV for Cr, +0.3 to +0.4 eV for Fe and +0.2 to +0.9 eV for Co (at most 0.3%), and no other element was tested. A distance between such a line and another element's has that error too, and shifts between like compounds should be surer. On the molecules by which we chose the PAW files, r²SCAN's shifts differed on average from those of all-electron PySCF, whose whole core relaxes, by 0.18 eV for Si (7%; 6 molecules; 0.11 eV in the final-state part alone), 0.03 eV for O (2%; 8 molecules; 0.05 eV in the final-state part alone), 0.05 eV for C (1%; 10 molecules; 0.03 eV in the final-state part alone) and 0.04 eV for Co (5%; 2 molecules; 0.17 eV in the final-state part alone). In tests on Al, Cu or Ru, a line moved by 0.02 eV on average and 0.07 at most with the holes twice as far apart, at the same coverage (6 holes, in PBEsol); by 0.01 eV on average and 0.02 at most with a finer k-mesh (6 holes, in PBEsol); by 0.04 eV on average and 0.14 at most with a cutoff of 600 eV and exact projectors (6 holes, in r²SCAN). At the top of a tall species the holes' distance moved one by 0.11 eV. No thicker slab of a metal was tested. No shift of a surface species from a free molecule was checked against measurements, and such a one also has the error of the face's vacuum level. The lines are for this coverage, and include the field of the species in the other cells. In three PBEsol tests outside metals, a quarter of the coverage moved a line by 0.14 to 0.37 eV, or 14 to 27% of the species' change to the vacuum level. A line also depends on its structure: bonds 0.02 Å shorter moved one molecule's Hf 4f by 0.22 eV.", "substrate": {"about": "Its own lines are of a hole in a supercell of 81 atoms of the bulk crystal, at the slab's calculated lattice. The scales' crystals have lattices of their own, so even a pure metal's line can differ a little from the one that sets its scale.", "binding_energy_eV": {"Co 2p3/2": {"r²SCAN": 778.54, "RPBE": 778.61, "PBEsol": 778.59}, "Si 2p3/2": {"r²SCAN": 99.39, "RPBE": 99.5, "PBEsol": 99.58}}, "clean_face's_work_function_eV": {"r²SCAN": 5.29, "RPBE": 5.06, "PBEsol": 5.2}, "work_function_with_the_species_in_r²SCAN_eV": 3.29}, "lines": [{"line": "Si 2p3/2", "atom": "Si1", "which_is": "Si in Si(OEt)4, bonded to 4 O, and to Co of the surface", "atoms_like_it_with_itself": 1, "bond_lengths_ang": {"O": [1.67, 1.76, 1.87, 1.87], "surface Co": [2.33]}, "height_over_the_clean_face's_outermost_heavy_atom_ang": 1.7, "binding_energy_eV": {"r²SCAN": 102.34, "RPBE": 102.24, "PBEsol": 102.21}, "shifts": [{"from": "the substrate's own line", "eV": {"r²SCAN": 2.95, "RPBE": 2.74, "PBEsol": 2.64}, "initial-state_part_in_r²SCAN_eV": 2.06, "final-state_part_in_r²SCAN_eV": 0.89}, {"from": "free Si(OEt)4's Si bonded to 4 O", "eV": {"r²SCAN": 0.13, "RPBE": -0.01, "PBEsol": 0.06}, "initial-state_part_in_r²SCAN_eV": 2.96, "final-state_part_in_r²SCAN_eV": -2.83}], "in_r²SCAN": {"bader_charge_without_and_with_the_hole_e": [2.44, 2.16], "species'_gain_of_bader_electrons_with_the_hole": 0.87, "correction_for_the_hole's_images_already_included_eV": -0.02}}, {"line": "O 1s", "atom": "O2", "which_is": "O in Si(OEt)4, bonded to C and Si, and to Si of the surface", "atoms_like_it_with_itself": 3, "bond_lengths_ang": {"C": [1.47], "Si": [1.87], "surface Si": [1.8]}, "height_over_the_clean_face's_outermost_heavy_atom_ang": 1.7, "binding_energy_eV": {"r²SCAN": 532.67, "RPBE": 532.61, "PBEsol": 532.76}, "shifts": [{"from": "free Si(OEt)4's O bonded to C and Si", "eV": {"r²SCAN": 0.4, "RPBE": 0.23, "PBEsol": 0.3}, "initial-state_part_in_r²SCAN_eV": 3.19, "final-state_part_in_r²SCAN_eV": -2.79}], "in_r²SCAN": {"bader_charge_without_and_with_the_hole_e": [-1.45, -0.89], "species'_gain_of_bader_electrons_with_the_hole": 0.51, "range_of_the_like_atoms'_initial-state_shifts_from_this_one_eV": [0.0, 0.31], "correction_for_the_hole's_images_already_included_eV": -0.03}}, {"line": "C 1s", "atom": "C3", "which_is": "C in Si(OEt)4, bonded to 2 H, O and C", "atoms_like_it_with_itself": 4, "bond_lengths_ang": {"H": [1.09, 1.09], "O": [1.47], "C": [1.51]}, "height_over_the_clean_face's_outermost_heavy_atom_ang": 2.7, "binding_energy_eV": {"r²SCAN": 286.41, "RPBE": 286.34, "PBEsol": 286.36}, "shifts": [{"from": "free Si(OEt)4's C bonded to 2 H, O and C", "eV": {"r²SCAN": -0.3, "RPBE": -0.48, "PBEsol": -0.43}, "initial-state_part_in_r²SCAN_eV": 1.99, "final-state_part_in_r²SCAN_eV": -2.29}], "in_r²SCAN": {"bader_charge_without_and_with_the_hole_e": [0.38, -0.67], "species'_gain_of_bader_electrons_with_the_hole": 0.52, "range_of_the_like_atoms'_initial-state_shifts_from_this_one_eV": [-0.05, 0.17], "correction_for_the_hole's_images_already_included_eV": -0.05}}, {"line": "O 1s", "atom": "O4", "which_is": "O in Si(OEt)4, bonded to C and Si", "atoms_like_it_with_itself": 1, "bond_lengths_ang": {"C": [1.42], "Si": [1.67]}, "height_over_the_clean_face's_outermost_heavy_atom_ang": 3.4, "doubt": "With a hole in every cell the work function is under 2 eV, so the species probably draws too many electrons. In one such test, putting the holes twice as far apart cut those by 30%, and the line by 0.11 eV.", "binding_energy_eV": {"r²SCAN": 532.43, "RPBE": 532.38, "PBEsol": 532.52}, "shifts": [{"from": "free Si(OEt)4's O bonded to C and Si", "eV": {"r²SCAN": 0.16, "RPBE": 0.01, "PBEsol": 0.06}, "initial-state_part_in_r²SCAN_eV": 1.79, "final-state_part_in_r²SCAN_eV": -1.63}], "in_r²SCAN": {"bader_charge_without_and_with_the_hole_e": [-1.38, -0.79], "species'_gain_of_bader_electrons_with_the_hole": 0.49, "correction_for_the_hole's_images_already_included_eV": -0.17}}, {"line": "C 1s", "atom": "C5", "which_is": "C in Si(OEt)4, bonded to 3 H and C", "atoms_like_it_with_itself": 4, "bond_lengths_ang": {"H": [1.09, 1.09, 1.09], "C": [1.51]}, "height_over_the_clean_face's_outermost_heavy_atom_ang": 3.0, "doubt": "With a hole in every cell the work function is under 2 eV, so the species probably draws too many electrons. In one such test, putting the holes twice as far apart cut those by 30%, and the line by 0.11 eV.", "binding_energy_eV": {"r²SCAN": 285.13, "RPBE": 285.16, "PBEsol": 285.11}, "shifts": [{"from": "free Si(OEt)4's C bonded to 3 H and C", "eV": {"r²SCAN": -0.01, "RPBE": -0.16, "PBEsol": -0.13}, "initial-state_part_in_r²SCAN_eV": 1.84, "final-state_part_in_r²SCAN_eV": -1.85}], "in_r²SCAN": {"bader_charge_without_and_with_the_hole_e": [0.05, -1.11], "species'_gain_of_bader_electrons_with_the_hole": 0.4, "range_of_the_like_atoms'_initial-state_shifts_from_this_one_eV": [0.0, 0.24], "correction_for_the_hole's_images_already_included_eV": -0.09}}, {"line": "Co 2p3/2", "atom": "Co6", "which_is": "surface Co bonded to 7 Si, and to Si of the species", "atoms_like_it_with_itself": 1, "bond_lengths_ang": {"Si": "2.25 to 2.34", "species Si": [2.33]}, "height_over_the_clean_face's_outermost_heavy_atom_ang": -0.6, "binding_energy_eV": {"r²SCAN": 778.87, "RPBE": 778.91, "PBEsol": 778.88}, "shifts": [{"from": "the substrate's own line", "eV": {"r²SCAN": 0.33, "RPBE": 0.3, "PBEsol": 0.29}, "initial-state_part_in_r²SCAN_eV": 0.28, "final-state_part_in_r²SCAN_eV": 0.05}], "in_r²SCAN": {"bader_charge_without_and_with_the_hole_e": [-1.32, -1.02], "correction_for_the_hole's_images_already_included_eV": 0.0}}, {"line": "Si 2p3/2", "atom": "Si7", "which_is": "surface Si bonded to 3 Co and 3 Si, and to O of the species", "atoms_like_it_with_itself": 1, "bond_lengths_ang": {"Co": [2.26, 2.26, 2.27], "Si": [2.56, 2.56, 2.61], "species O": [1.83]}, "height_over_the_clean_face's_outermost_heavy_atom_ang": 0.0, "binding_energy_eV": {"r²SCAN": 99.78, "RPBE": 99.83, "PBEsol": 99.91}, "shifts": [{"from": "the substrate's own line", "eV": {"r²SCAN": 0.39, "RPBE": 0.34, "PBEsol": 0.33}, "initial-state_part_in_r²SCAN_eV": 0.36, "final-state_part_in_r²SCAN_eV": 0.03}], "in_r²SCAN": {"bader_charge_without_and_with_the_hole_e": [1.0, 0.12], "correction_for_the_hole's_images_already_included_eV": 0.0}}, {"line": "Si 2p3/2", "atom": "Si8", "which_is": "surface Si bonded to 3 Co and 2 Si, and to O of the species", "atoms_like_it_with_itself": 2, "bond_lengths_ang": {"Co": [2.25, 2.26, 2.27], "Si": [2.56, 2.57], "species O": [1.8]}, "height_over_the_clean_face's_outermost_heavy_atom_ang": 0.0, "binding_energy_eV": {"r²SCAN": 99.72, "RPBE": 99.79, "PBEsol": 99.86}, "shifts": [{"from": "the substrate's own line", "eV": {"r²SCAN": 0.33, "RPBE": 0.29, "PBEsol": 0.28}, "initial-state_part_in_r²SCAN_eV": 0.3, "final-state_part_in_r²SCAN_eV": 0.03}], "in_r²SCAN": {"bader_charge_without_and_with_the_hole_e": [1.06, 0.19], "correction_for_the_hole's_images_already_included_eV": 0.0}}], "agreement_of_the_functionals": {"shifts_whose_sign_they_agree_on": 6, "shifts_whose_sign_they_disagree_on": 0, "other_shifts_within_0.1_eV_of_zero_in_one_or_more": 3, "their_mean_span": "0.14 eV, or 25% of the shifts' mean size"}, "clean_face's_top_atoms'_binding_energies_in_r²SCAN_eV": ["Si bonded to 3 Co and 3 Si, 0.0 Å deep: 98.54", "Co bonded to 7 Si, 0.7 Å deep: 778.24", "Si bonded to 4 Co and 3 Si, 1.4 Å deep: 99.23", "Si bonded to 4 Co, 2.9 Å deep: 99.33"], "structure": {"about": "In Å, with z along the outward normal. The atoms with lines are numbered, and the rest of the species and the slab's nearest atoms follow.", "cell_ang": [[11.259, 0.0, 0.0], [-5.629, 9.75, 0.0], [0.0, 0.0, 24.0]], "atoms": ["Si1 0.00 0.00 0.00", "O2 0.26 1.85 0.01", "C3 -1.92 -2.15 0.99", "O4 -0.05 0.03 1.67", "C5 0.10 3.95 1.26", "Co6 -0.05 0.03 -2.33", "Si7 1.85 -1.07 -1.77", "Si8 -1.90 -1.11 -1.75", "C 0.92 2.72 0.99", "H -0.92 3.70 1.56", "H 0.05 4.59 0.38", "H 0.57 4.52 2.07", "H 1.07 2.10 1.87", "H 1.89 2.98 0.56", "C -0.99 0.17 3.87", "C -1.11 0.62 2.42", "H -1.78 0.63 4.47", "H -1.08 -0.91 3.95", "H -0.02 0.47 4.28", "H -2.08 0.33 2.01", "H -1.05 1.71 2.36", "C -3.39 -2.04 1.26", "O -1.48 -1.15 0.00", "H -3.66 -2.75 2.06", "H -3.68 -1.04 1.58", "H -3.98 -2.31 0.38", "H -1.31 -1.96 1.87", "H -1.66 -3.12 0.57", "C 1.92 -2.61 1.71", "C 2.42 -1.33 1.10", "O 1.53 -0.88 0.02", "H 1.81 -3.37 0.94", "H 2.64 -2.96 2.45", "H 0.96 -2.45 2.21", "H 2.47 -0.51 1.82", "H 3.39 -1.45 0.62", "Si 0.02 2.20 -1.74", "Co 1.86 -3.23 -2.44", "Co 3.73 0.00 -2.43", "Co -3.76 0.00 -2.40", "Co -1.89 -3.26 -2.49", "Si -1.91 1.10 -3.16", "Si 1.84 1.08 -3.15", "Si -0.02 -2.14 -3.15", "Si -0.02 0.01 -4.67", "Si -3.78 -2.16 -3.15", "Si 3.76 -2.17 -3.16", "Si 5.60 -1.05 -1.74", "Si -3.75 -4.33 -1.81", "Si 3.72 -4.32 -1.74", "Co -3.75 -6.48 -2.49", "Si 3.74 2.17 -1.78", "Si -0.01 -4.32 -1.79", "Co -5.65 -3.24 -2.36", "Co -1.88 3.26 -2.39", "Si -5.65 -5.39 -3.15"]}, "run_times": ["the ground state of a slab in VASP, in PBEsol and then RPBE and then r²SCAN (114 atoms): 2,273 s on 16 vCPUs (Intel Xeon).", "a core hole of a slab in VASP, in PBEsol and then RPBE and then r²SCAN, 8 runs (114 atoms): 1,278 to 3,088 s each on 16 vCPUs (AMD EPYC, Intel Xeon)."]}